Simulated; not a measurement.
{"conductor": "Ta (bcc)", "space_group": "Im-3m (229)", "shape": "a free-standing (110) film", "atoms_in_the_bare_cut's_repeat": "Ta3", "nominal_thickness_nm_at_r²SCAN's_lattice": 0.7, "series": ["The (110) films of Ta (bcc)", "Conductors' bare films of about 0.7 nm in thickness"], "about": "The ballistic conductance counts the channels that are open along the current, with the atoms at rest. It's the most that this perfect periodic structure could pass, with ideal contacts, and isn't a resistivity: a real line conducts far less once it's longer than a mean free path, and roughness can scatter its surface's states most.", "method": "Plane-wave PAW DFT in VASP, in r²SCAN, PBEsol, RPBE and PBEsol+SOC, at 450 eV, with the datasets Ta_pv, about 15 Å of vacuum and no dipole correction. The structure is r²SCAN's, and in PBEsol and RPBE it's scaled evenly to that method's own bulk volume, without being relaxed again. PBEsol+SOC adds spin–orbit coupling to PBEsol's converged potential, without further self-consistency. The self-consistent run, which gives the work function, has a Gaussian smearing of 0.06 eV, and k-points that span 60 Å or more. In its fixed potential we took the bands and their slopes at 898 k-points in r²SCAN, on a mesh that is 2 times as fine near the Fermi level. Our own script then continued each level linearly across its cell of that mesh, found the chemical potential at 300 K, and averaged the number of open channels over the electrons' energies. The bulk's values are calculated likewise, along the same direction. The nominal thickness is that of a layer that holds the conductor's atoms at the bulk's mean volume for an atom. The excess energy is at 0 K, over as much of the bulk crystal as its atoms make. 1 fΩ m² is 10⁻¹⁵ Ω m², and one quantum is 77.5 µS.", "structure_found_by": "It's a flat cut through the crystal. It keeps r²SCAN's bulk lattice along its plane, in the shortest repeat. PBEsol relaxed all its atoms, both as cut and from a shaken start with no symmetry. The shaken one ended no lower, to within 4 meV, so r²SCAN then relaxed the other. Longer repeats and other packings weren't searched, so it needn't be the lowest form, and a real film might reconstruct or break up. r²SCAN's relaxation has 0.1 eV of smearing, and k-points that span 40 Å or more. With those it also tried a start with parallel moments and one with mixed signs. No moment of 0.1 μB stayed that lowers the cell by 3 meV, so the final runs start with no spin.", "tests": "Our sums gave free electrons' exact conductance within 1% in one, two and three dimensions, but they can miscount at a node or a small gap, usually upwards, unless the mesh there is very fine. Several metals' bulk conductances are within about 1% of those that a second code, our DFT code, gave by another method, and CoSi's and CuAl2's within 3%. A finer mesh moved most tested bulks' by at most about 1%. In seven films, of Cu, Ru, Mo, NiAl, MoP, CoSi and NbAs, a cutoff of 600 eV, 5 Å more vacuum, denser k-points or a finer mesh for the bands moved r²SCAN's conductance by at most 1.1%, its excess energy by 0.4% and its work function by 0.03 eV (0.7%). ", "lab_check": "The conductance hasn't been checked against measurements. The work functions missed our check, on 24 clean faces of ten elements, in films of 1.5 nm or more, against Derry, Kern and Worth's recommended values (as arXiv:1902.07811 quotes them). On average r²SCAN's were 0.28 eV (5.9%) off, PBEsol's 0.20 eV (4.2%) and RPBE's 0.41 eV (8.7%), mostly too low, where our mark was 5%. Their changes between faces were 38 to 43% off, against a mark of 35%, though about 89% had the right sign.", "results": {"r²SCAN": {"ballistic_conductance_along": {"[1-1-1]": {"in_quanta_of_2e2_over_h_per_nm_of_width": 13.0, "per_area_of_the_cross_section_per_fOhm_m2": 1.43, "the_bulk's_per_fOhm_m2": 1.71, "over_the_bulk's": 0.839, "quanta_with_the_chemical_potential_shifted_by_eV": {"-0.2": 12.7, "-0.1": 12.4, "+0.1": 13.3, "+0.2": 13.4}, "conductivity_over_the_bulk's_if_all_states_had_one_lifetime": 0.735}, "[001]": {"in_quanta_of_2e2_over_h_per_nm_of_width": 16.6, "per_area_of_the_cross_section_per_fOhm_m2": 1.83, "the_bulk's_per_fOhm_m2": 1.76, "over_the_bulk's": 1.04, "quanta_with_the_chemical_potential_shifted_by_eV": {"-0.2": 15.3, "-0.1": 15.7, "+0.1": 16.7, "+0.2": 15.6}, "conductivity_over_the_bulk's_if_all_states_had_one_lifetime": 0.998}}, "density_of_states_at_the_chemical_potential_per_eV_and_atom_of_the_conductor": 1.28, "the_bulk's_density_of_states": 1.22, "work_function_eV": 4.87, "excess_energy_eV_per_atom": 0.826, "excess_energy_per_nominal_surface_J_m2": 2.56}, "PBEsol": {"lengths_scaled_by": 0.992, "ballistic_conductance_along": {"[1-1-1]": {"in_quanta_of_2e2_over_h_per_nm_of_width": 13.1, "per_area_of_the_cross_section_per_fOhm_m2": 1.46, "the_bulk's_per_fOhm_m2": 1.8, "over_the_bulk's": 0.809, "quanta_with_the_chemical_potential_shifted_by_eV": {"-0.2": 13.5, "-0.1": 12.9, "+0.1": 13.6, "+0.2": 13.7}, "conductivity_over_the_bulk's_if_all_states_had_one_lifetime": 0.716}, "[001]": {"in_quanta_of_2e2_over_h_per_nm_of_width": 17.1, "per_area_of_the_cross_section_per_fOhm_m2": 1.91, "the_bulk's_per_fOhm_m2": 1.85, "over_the_bulk's": 1.03, "quanta_with_the_chemical_potential_shifted_by_eV": {"-0.2": 15.8, "-0.1": 16.4, "+0.1": 16.7, "+0.2": 15.5}, "conductivity_over_the_bulk's_if_all_states_had_one_lifetime": 0.984}}, "density_of_states_at_the_chemical_potential_per_eV_and_atom_of_the_conductor": 1.24, "the_bulk's_density_of_states": 1.26, "work_function_eV": 4.87, "excess_energy_eV_per_atom": 0.826, "excess_energy_per_nominal_surface_J_m2": 2.61}, "RPBE": {"lengths_scaled_by": 1.0092, "ballistic_conductance_along": {"[1-1-1]": {"in_quanta_of_2e2_over_h_per_nm_of_width": 12.9, "per_area_of_the_cross_section_per_fOhm_m2": 1.41, "the_bulk's_per_fOhm_m2": 1.69, "over_the_bulk's": 0.836, "quanta_with_the_chemical_potential_shifted_by_eV": {"-0.2": 13.0, "-0.1": 12.6, "+0.1": 13.5, "+0.2": 13.3}, "conductivity_over_the_bulk's_if_all_states_had_one_lifetime": 0.73}, "[001]": {"in_quanta_of_2e2_over_h_per_nm_of_width": 16.6, "per_area_of_the_cross_section_per_fOhm_m2": 1.81, "the_bulk's_per_fOhm_m2": 1.74, "over_the_bulk's": 1.04, "quanta_with_the_chemical_potential_shifted_by_eV": {"-0.2": 15.2, "-0.1": 15.8, "+0.1": 16.5, "+0.2": 15.1}, "conductivity_over_the_bulk's_if_all_states_had_one_lifetime": 0.99}}, "density_of_states_at_the_chemical_potential_per_eV_and_atom_of_the_conductor": 1.39, "the_bulk's_density_of_states": 1.33, "work_function_eV": 4.65, "excess_energy_eV_per_atom": 0.736, "excess_energy_per_nominal_surface_J_m2": 2.24}, "PBEsol+SOC": {"lengths_scaled_by": 0.992, "ballistic_conductance_along": {"[1-1-1]": {"in_quanta_of_2e2_over_h_per_nm_of_width": 12.6, "per_area_of_the_cross_section_per_fOhm_m2": 1.4, "the_bulk's_per_fOhm_m2": 1.81, "over_the_bulk's": 0.773, "quanta_with_the_chemical_potential_shifted_by_eV": {"-0.2": 13.3, "-0.1": 12.4, "+0.1": 13.0, "+0.2": 12.8}, "conductivity_over_the_bulk's_if_all_states_had_one_lifetime": 0.657}, "[001]": {"in_quanta_of_2e2_over_h_per_nm_of_width": 16.3, "per_area_of_the_cross_section_per_fOhm_m2": 1.82, "the_bulk's_per_fOhm_m2": 1.86, "over_the_bulk's": 0.975, "quanta_with_the_chemical_potential_shifted_by_eV": {"-0.2": 15.7, "-0.1": 15.8, "+0.1": 15.7, "+0.2": 14.6}, "conductivity_over_the_bulk's_if_all_states_had_one_lifetime": 0.902}}, "density_of_states_at_the_chemical_potential_per_eV_and_atom_of_the_conductor": 1.27, "the_bulk's_density_of_states": 1.3}}, "agreement_on_the_conductance_per_area": {"[1-1-1]": {"range_across_methods_as_percent_of_their_mean": 4, "it_is": "below the bulk's in every method"}, "[001]": {"range_across_methods_as_percent_of_their_mean": 5, "it_is": "within 3% of the bulk's in at least one method"}}, "inside_the_film": {"about": "In r²SCAN. The shares of the conductance along [1-1-1] weigh each state by its projections on the atoms' spheres, which favour d orbitals.", "layers": 3, "spacings_of_the_top_layers_in_the_bulk_and_here_A": [[2.34, 2.256], [2.34, 2.256]], "percent_of_the_conductance_by_layer_from_the_top": [["Ta", 39.1], ["Ta", 21.9], ["Ta", 39.1]]}, "structure_in_r²SCAN": {"repeat_A": [[2.8655, 0.0, 0.0], [-0.9551, 2.7016, 0.0]], "currents'_directions": {"[1-1-1]": [1.0, 0.0, 0.0], "[001]": [0.577, 0.816, 0.0]}, "atoms_A": [["Ta", 0.0, 0.0, 7.594], ["Ta", 0.955, 1.351, 9.85], ["Ta", 0.0, 0.0, 12.106]]}, "run_times": ["r²SCAN relaxation of a bulk crystal, in VASP, 2 runs (1 atoms): 11 to 31 s each on 16 vCPUs (AMD EPYC, Intel Xeon).", "r²SCAN bands of a bulk crystal, in VASP (1 atoms): 319 s on 16 vCPUs (Intel Xeon).", "PBEsol relaxation of a bulk crystal, in VASP, 2 runs (1 atoms): 5 to 12 s each on 16 vCPUs (AMD EPYC, Intel Xeon).", "PBEsol bands of a bulk crystal, in VASP (1 atoms): 77 s on 16 vCPUs (AMD EPYC).", "RPBE relaxation of a bulk crystal, in VASP, 2 runs (1 atoms): 8 to 14 s each on 16 vCPUs (AMD EPYC).", "RPBE bands of a bulk crystal, in VASP (1 atoms): 88 s on 16 vCPUs (AMD EPYC).", "PBEsol bands with spin–orbit coupling of a bulk crystal, in VASP (1 atoms): 309 s on 16 vCPUs (Intel Xeon).", "PBEsol relaxation of a film, in VASP, 2 runs (3 atoms): 52 to 82 s each on 16 vCPUs (AMD EPYC, Intel Xeon).", "r²SCAN relaxation of a film, in VASP (3 atoms): 133 s on 16 vCPUs (Intel Xeon).", "r²SCAN single point of a film, in VASP, 2 runs (3 atoms): 210 to 345 s each on 16 vCPUs (AMD EPYC).", "r²SCAN bands of a film, in VASP (3 atoms): 638 s on 16 vCPUs (Intel Xeon).", "r²SCAN single point of a bulk crystal, in VASP (1 atoms): 79 s on 16 vCPUs (AMD EPYC).", "PBEsol bands of a film, in VASP (3 atoms): 300 s on 16 vCPUs (AMD EPYC).", "PBEsol single point of a bulk crystal, in VASP (1 atoms): 53 s on 16 vCPUs (AMD EPYC).", "RPBE bands of a film, in VASP (3 atoms): 357 s on 16 vCPUs (AMD EPYC).", "RPBE single point of a bulk crystal, in VASP (1 atoms): 39 s on 16 vCPUs (AMD EPYC).", "PBEsol bands with spin–orbit coupling of a film, in VASP (3 atoms): 1,576 s on 16 vCPUs (AMD EPYC)."]}